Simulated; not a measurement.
{"formula": "Nb2O5", "space_group": "P1", "property": "point defect", "of": {"defect": "Ta on Nb's site", "site": ["Nb", "1a", 0.7101, 0.4674, 0.0036]}, "method": {"name": "r²SCAN supercell at one k-point, searched from several starting structures in PBEsol, corrected for its size, and set against HSE06's band edges", "program": "VASP 6.6.1, with our DFT code for the band edges and the permittivity, and pydefect 0.10.1 for the correction"}, "notes": ["Charges from +4 to −2 were calculated, in a supercell of 168 atoms whose images lie 11.4 Å apart. There, at one mean-value k-point, away from Γ, VASP relaxed 27 defect structures with PBEsol, and then, with r²SCAN, the best at each charge that the defect held. A relaxation stops, often at its first step in the second functional, once it is predicted to gain under 4 meV more in the first or 8 meV in the second, and that gain is counted. One that runs out of steps may have up to 50 meV left. The size correction (after Kumagai and Oba) uses a static permittivity of 25 to 42 by axis. Of three sites it is on the one that is lowest at a charge of 0, by 0.09 and 0.22 eV in PBEsol. Its other charges were started only there, and on another site its levels may differ. Of the 16 sites that Nb has, only three were calculated.", "Each charge's spin was chosen at a k-point that splits degenerate levels, and in PBEsol unless another came close there, so a higher one may be the true one. An electron that might trap itself beside it wasn't sought. Only the nearest neighbours are listed, so longer bonds may be left out.", "The remaining notes are on the crystal's structure and ground state.", "The gap in r²SCAN is typically 20 to 30% too narrow, by our tests."], "caution": "Some of these results are doubtful; see the notes after them.", "values": {"stable_charges": null, "transition_levels": null}, "structure": {"cell": {"a": 3.809, "b": 14.487, "c": 15.202, "alpha": 104.89, "beta": 97.24, "gamma": 97.51}, "sites": [["Nb", "1a", 0, 0, 0], ["Nb", "1a", 0.008, 0.8072, 0.262], ["Nb", "1a", 0.0754, 0.6235, 0.5349], ["Nb", "1a", 0.1689, 0.0757, 0.2613], ["Nb", "1a", 0.2097, 0.8895, 0.5351], ["Nb", "1a", 0.3432, 0.1587, 0.5313], ["Nb", "1a", 0.423, 0.1159, 0.7341], ["Nb", "1a", 0.5553, 0.3851, 0.7303], ["Nb", "1a", 0.6019, 0.1988, 0.0042], ["Nb", "1a", 0.688, 0.651, 0.7304], ["Nb", "1a", 0.7101, 0.4674, 0.0036], ["Nb", "1a", 0.768, 0.2745, 0.2655], ["Nb", "1a", 0.8255, 0.9214, 0.733], ["Nb", "1a", 0.8357, 0.7285, -0.0005], ["Nb", "1a", 0.928, 0.5461, 0.266], ["Nb", "1a", 0.9405, 0.3532, 0.5325], ["O", "1a", 0.0117, 0.481, 0.5476], ["O", "1a", 0.0267, 0.3696, 0.6881], ["O", "1a", 0.0755, 0.1592, 0.9925], ["O", "1a", 0.0913, 0.0523, 0.1314], ["O", "1a", 0.1092, 0.9524, 0.2643], ["O", "1a", 0.1387, 0.871, 0.4155], ["O", "1a", 0.1511, 0.7612, 0.5462], ["O", "1a", 0.1703, 0.6519, 0.6942], ["O", "1a", 0.2131, 0.4517, 0.9858], ["O", "1a", 0.2555, 0.2392, 0.2746], ["O", "1a", 0.2619, 0.1178, 0.4089], ["O", "1a", 0.3082, 0.0476, 0.5731], ["O", "1a", 0.3274, 0.9517, 0.7067], ["O", "1a", 0.3563, 0.7397, 0.9881], ["O", "1a", 0.4061, 0.5345, 0.2771], ["O", "1a", 0.4386, 0.3228, 0.5587], ["O", "1a", 0.4579, 0.227, 0.6925], ["O", "1a", 0.5049, 0.1567, 0.8565], ["O", "1a", 0.5127, 0.0353, 0.9908], ["O", "1a", 0.5456, 0.8228, 0.2799], ["O", "1a", 0.5936, 0.6226, 0.571], ["O", "1a", 0.614, 0.5133, 0.7192], ["O", "1a", 0.6228, 0.4037, 0.85], ["O", "1a", 0.6622, 0.3221, 1.0011], ["O", "1a", 0.677, 0.2222, 0.134], ["O", "1a", 0.6936, 0.1153, 0.273], ["O", "1a", 0.7388, 0.905, 0.5773], ["O", "1a", 0.7534, 0.7935, 0.7177], ["O", "1a", 0.7692, 0.695, 0.8523], ["O", "1a", 0.7851, 0.5934, 0.9846], ["O", "1a", 0.8139, 0.5069, 0.1333], ["O", "1a", 0.8325, 0.3995, 0.2702], ["O", "1a", 0.8555, 0.3051, 0.4093], ["O", "1a", 0.869, 0.1975, 0.5442], ["O", "1a", 0.8972, 0.0771, 0.7213], ["O", "1a", 0.9118, 0.9694, 0.8561], ["O", "1a", 0.9329, 0.8749, 0.9952], ["O", "1a", 0.9397, 0.7677, 0.1322], ["O", "1a", 0.9814, 0.6812, 0.2809], ["O", "1a", 0.9927, 0.5796, 0.4129]], "relaxed_in": "r²SCAN", "starting_structure": "a calculated one from the Materials Project"}, "ground_state": {"method": "r²SCAN", "program": "our DFT code", "energy_above_hull_meV_per_atom": 0, "magnetic_order": "none"}, "notes_on_the_results": {"notes": ["The band edges are HSE06's, by our DFT code, 3.0 eV apart. Aligned by the mean electrostatic potential, HSE06's valence-band top lies 0.64 eV below r²SCAN's, and its conduction-band bottom 0.26 eV above r²SCAN's, whose gap is 2.15 eV with the supercell's settings. Unless it is said below, a deep level stays put while those edges move, so its depth changes by that edge's shift.", "The defect's levels aren't settled, since at a charge of +4 a run didn't finish or didn't settle.", "The study goes on without counting those runs of the defect, so none of the numbers below is settled. That leaves no calculated state at a charge of +4, though one there may be stable. It may lie far lower, so any formation energy below may be far too high, and any charge beyond those that were calculated is a guess. As the Fermi level rises through the gap, the defect's charge goes from +3 to 0. (+3/0) lies 0.96 eV above the valence-band top and 2.09 eV below the conduction-band bottom. It takes more than one electron at once (negative U), and there the charge +2 lies 0.59 eV higher and +1 lies 0.21 eV higher with its hole self-trapped (and its self-interaction taken out).", "At a charge of 0, it has 6 O at 1.90 to 2.17 Å, where Nb had 6 O at 1.85 to 2.24 Å. At a charge of +3, with one unpaired electron and 87% of the atoms' spin on two O, it has 6 O at 1.86 to 2.16 Å, where Nb had 6 O at 1.85 to 2.24 Å, and lies 0.5 Å off the site, and one O atom has moved 1.2 Å off its site, and two O have formed a bond of 1.35 Å.", "Formation energy, not settled: −0.60 eV with the Fermi level in mid-gap (−3.48 eV at the valence-band top and −0.60 eV at the conduction-band bottom), under the conditions of growth that favour the defect most, with chemical potentials, counted from the elements at 0 K, of −3.27 eV for Ta and −2.54 eV for Nb, in equilibrium with solid Ta₉NbO₂₅ (structure by analogy). Where the energy is below zero, the defect would form until it had moved the Fermi level.", "At a charge of +1 the defect can capture an electron from the conduction-band bottom, which frees 2.29 eV. Its luminescence isn't settled, since its levels aren't, so these numbers are only for information. The atoms then move, by 3.7 amu^½ Å in mass-weighted distance, and give 1.17 eV to phonons, so the emission peaks at 1.12 eV. Of that relaxation, 0.25 eV is the correction for the cell's size, mostly for the ions' polarisation beyond it. The motion and its forces are only those within the cell. By the forces that set off that motion, the phonons' mean energy is 62 meV, and so the Huang–Rhys factor is 19. That makes the band 0.63 eV wide at half its height in the cold, and 0.70 eV at 300 K. The two states' parabolas cross 0.27 eV up, which is the classical barrier to capture without light. Any error in HSE06's gap passes into these energies. This capture is at the level (+1/0), 0.75 eV above the valence-band top and 2.29 eV below the conduction-band bottom. That isn't among the levels above, since the state at a charge of +1 misses being stable by 0.21 eV where it comes nearest. In that state the hole traps itself. 60% of its orbital is on one O, with 23% in all on three more O nearby. The first O's bond to Nb, of 1.90 Å, lengthens by 0.14 Å, and its bond to Ta, of 1.92 Å, lengthens by 0.08 Å. Farther out, six O at 2.79 to 3.81 Å move most, by 0.22 to 0.29 Å.", "Where Ta has a partly filled d or f shell, its levels are less sure, since r²SCAN misplaces such a shell. At a charge of +2 a state with two unpaired electrons lay lowest in PBEsol, but had some of its charge in a band. So the one that was kept, with no unpaired electrons, may be an excited state, and that charge more stable than it seems.", "Another form of this crystal is 4 meV per atom lower, so this one may be unstable to a distortion that this supercell can't hold."], "on_the_method": {"known_error": "This sort of defect wasn't checked systematically, but donors' levels deeper than 0.1 eV were 0.4 eV from measured ones on average, and anion vacancies' 0.6 eV; formation energies were 0.5 eV off for Schottky and Frenkel pairs, nearly all in halides, and a like calculation of neutral oxygen vacancies was 0.8 eV off."}}, "run_times": {"this_property": ["Our DFT code, r²SCAN single point, 2 runs (56 atoms): 33 s (16 k-points) and 87 s (56 k-points) on 16 vCPUs (Intel Xeon).", "Our DFT code, HSE06 single point with band energies (56 atoms, 10 k-points, bands at 3 k-points): 11 min on 32 vCPUs (Intel Xeon).", "Our DFT code, r²SCAN single point with band energies (56 atoms, 24 k-points, bands at 4 k-points): 13 s on 16 vCPUs (AMD EPYC).", "Our DFT code, r²SCAN DFPT Γ-point phonons, permittivity and Born charges with their ground state (56 atoms, 24 k-points, further k-points of its own for the field's response): 20 min on 16 vCPUs (AMD EPYC).", "pydefect, finite-size charge corrections, 32 runs: 2 to 15 s each on 4 vCPUs, summing to 2.5 min.", "Its runs, timed or not, include those on the perfect crystal, and any on an element, but not those behind its hull of competing phases."]}}